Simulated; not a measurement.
{"formula": "K3PaSn2S6", "space_group": "C2/m", "property": "point defect", "of": {"defect": "In on Sn's site"}, "method": {"name": "r²SCAN+rVV10 supercell at one k-point, searched from several starting structures in PBEsol, corrected for its size, and set against HSE06's band edges", "program": "VASP 6.6.1, with our DFT code for the band edges and the permittivity, and pydefect 0.10.1 for the correction"}, "notes": ["Charges from +1 to −1 were calculated, in a supercell of 48 atoms whose images lie 11.2 Å apart. There, at one mean-value k-point, away from Γ, VASP relaxed nine defect structures with PBEsol, and then, with r²SCAN+rVV10, the best at each charge that the defect held. A relaxation stops, often at its first step in the second functional, once it is predicted to gain under 4 meV more in the first or 8 meV in the second, and that gain is counted. One that runs out of steps may have up to 50 meV left. The size correction (after Kumagai and Oba) uses a static permittivity of 7 to 42 by axis.", "The remaining notes are on the crystal's structure and ground state.", "Few compounds of Pa have been made, so a missing competing phase is likelier than usual.", "The gap in r²SCAN+rVV10 is typically 20 to 30% too narrow, by our tests.", "With spin–orbit coupling a gap in r²SCAN+rVV10 is usually too narrow, so it needn't be nearer the real one than the gap without."], "caution": "Some of these results are doubtful; see the notes after them.", "values": {"host_band_gap_eV": 2.06, "stable_charges": [1, 0, -1], "transition_levels": [{"charges": "+1/0", "above_valence_band_eV": 0.99, "below_conduction_band_eV": 1.06}, {"charges": "0/-1", "above_valence_band_eV": 1.01, "below_conduction_band_eV": 1.05}], "formation_energy_with_fermi_level_at_valence_band_top_eV": {"+1": -0.22, "0": 0.77, "-1": 1.79}, "formation_energy_with_fermi_level_in_mid_gap_eV": 0.76, "growth_for_these_energies": {"favours_the_defect": "most", "chemical_potentials_from_elements_at_0_K_eV": {"In": -0.58, "Sn": 0.0}, "in_equilibrium_with": ["elemental Sn", "solid K₃PaS₄ (structure by analogy)", "solid KInS₂ from the Materials Project", "solid KPa₂S₅ (structure by analogy)"]}, "unpaired_electrons": {"+1": 0, "0": 1, "-1": 0}, "capture_of_a_carrier": {"charge_before": 0, "captures": "electron", "zero_phonon_line_eV": 1.05, "relaxation_energy_eV": 0.47, "mean_phonon_energy_meV": 21, "huang_rhys_factor": 22.2, "classical_barrier_to_nonradiative_capture_eV": 0.18, "emission_peak_if_radiative_eV": 0.58, "emission_width_at_300_K_eV": 0.38}}, "structure": {"cell": {"a": 7.24, "b": 12.52, "c": 7.479, "beta": 108.74}, "sites": [["K", "2a", 0, 0, 0], ["K", "4g", 0, 0.3246, 0], ["Pa", "2d", 0, 0.5, 0.5], ["Sn", "4h", 0, 0.1653, 0.5], ["S", "4i", 0.2609, 0, 0.7071], ["S", "8j", 0.2228, 0.3454, 0.7049]], "relaxed_in": "r²SCAN+rVV10", "starting_structure": "a calculated one from the Alexandria database"}, "ground_state": {"method": "r²SCAN+rVV10", "program": "our DFT code", "energy_above_hull_meV_per_atom": 0, "magnetic_order": "none"}, "notes_on_the_results": {"notes": ["Aligned by the mean electrostatic potential, HSE06's valence-band top lies 0.19 eV below r²SCAN+rVV10's, and its conduction-band bottom 0.59 eV above r²SCAN+rVV10's, whose gap is 1.28 eV with the supercell's settings. These values leave out spin–orbit coupling, which narrows the ground state's gap by 0.16 eV. Unless it is said below, a deep level stays put while those edges move, so its depth changes by that edge's shift.", "At a charge of −1, it has 6 S at 3.00 Å, where Sn had 6 S at 2.90 Å. At a charge of 0, with one unpaired electron and 66% of the atoms' spin on one In and two Pa, it has 6 S at 2.85 Å, where Sn had 6 S at 2.90 Å. At a charge of +1, it has 6 S at 2.72 Å, where Sn had 6 S at 2.90 Å.", "At a charge of 0 the defect can capture an electron from the conduction-band bottom, which frees 1.05 eV. The atoms then move, by 3.2 amu^½ Å in mass-weighted distance, and give 0.47 eV to phonons, so the emission peaks at 0.58 eV. Of that relaxation, 0.20 eV is the correction for the cell's size, mostly for the ions' polarisation beyond it. The motion and its forces are only those within the cell. By the forces that set off that motion, the phonons' mean energy is 21 meV, and so the Huang–Rhys factor is 22. That makes the band 0.23 eV wide at half its height in the cold, and 0.38 eV at 300 K. The two states' parabolas cross 0.18 eV up, which is the classical barrier to capture without light. Any error in HSE06's gap passes into these energies. Stiff modes rule the phonons' mean energy, so the Huang–Rhys factor is a lower bound. The electron is taken from its band's edge, though by this method it first traps itself in this crystal, by 0.40 eV, which would lower the zero-phonon line by as much. In our tests in GaN, this method's emission peaks were 0.15 to 0.9 eV too low.", "Much of the conduction-band bottom lies on Pa, whose 5f levels r²SCAN+rVV10 misplaces, so the defect's levels are less sure than usual.", "With the Fermi level less than 0.22 eV above the valence-band top, or less than 0.27 eV below the conduction-band bottom, its energy is below zero, so it would form until it had pushed the Fermi level back.", "The charge 0 is stable by only 0.01 eV, which is within this method's error, so it may not be stable at all. Only the nearest neighbours are listed, so longer bonds may be left out."], "on_the_method": {"known_error": "Twenty donors' levels were 0.15 eV from measured ones on average, but the seven deeper than 0.1 eV were 0.4 off and the worst 1.4; formation energies were 0.5 eV off for Schottky and Frenkel pairs, nearly all in halides, and a like calculation of neutral oxygen vacancies was 0.8 eV off."}}, "run_times": {"this_property": ["Our DFT code, r²SCAN single point, 2 runs (12 atoms): 7 s (30 k-points) and 18 s (5×5×5 k-mesh) on 4 vCPUs (AMD EPYC).", "Our DFT code, r²SCAN single point with band energies, 2 runs (12 atoms, 30 k-points): 7 s (bands at 56 k-points) and 9 s (bands at 77 k-points) on 16 vCPUs (AMD EPYC).", "Our DFT code, r²SCAN single point with band energies (12 atoms, 63 k-points, bands at 4 k-points): 15 s on 4 vCPUs (AMD EPYC).", "Our DFT code, HSE06 single point with band energies (12 atoms, 60 k-points, bands at 4 k-points): 3.3 min on 16 vCPUs (Intel Xeon).", "Our DFT code, r²SCAN DFPT Γ-point phonons, permittivity and Born charges with their ground state (12 atoms, 84 k-points, 128-point k-mesh for the field's response in a reduced basis, 1,152-point k-mesh for the sum of the electric susceptibility): 14 min on 16 vCPUs (AMD EPYC).", "pydefect, finite-size charge corrections, 10 runs: 2 to 3 s each on 4 vCPUs (AMD EPYC), summing to 22 s.", "Its runs, timed or not, include those on the perfect crystal, and any on an element, but not those behind its hull of competing phases."]}}